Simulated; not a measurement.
{"formula": "AgF3", "space_group": "P6_122", "property": "orbital make-up of the electronic states", "method": {"name": "r²SCAN, with Löwdin's projections of the states", "program": "our DFT code", "known_error": "In our tests on 61 crystals, our DFT code and VASP agreed within 0.05 eV on a centre and 1 point on a share nine times in ten, but another choice of orbitals often changes a share by 10 to 60% of itself, and typically moves a centre by 0.1 eV, or by 0.3 for an early metal's d and 0.7 for a metal's p."}, "notes": ["Our DFT code projects the states on free atoms' orbitals, made orthogonal by Löwdin's method, and our own script averages over energy, so counts and shares are approximate.", "A shell's centre is the mean energy of the middle 80% of its filled states, over all its element's atoms, and its marks are the means around their 10% and 90% points. Its count includes its share of the bonds, so a formally empty shell has one too.", "What a shell has below the lowest energy that is counted, as in the 2s bands of N, O and F, is left out, so its count can be short.", "Energies are from the valence-band top, and states are counted down to −12 eV. A shell may have gaps between its marks, so its centre is a mean and needn't be a level. Weight in a distant band can pull a mark far out, and the centre too.", "The shares of the highest filled and the lowest empty state are means over any states that are degenerate with them. Those within 0.3 eV can differ, since a flatter band nearby can outweigh that state.", "The rest of the states lies in shells that aren't named, such as most elements' outer s, or in no orbital, as between the atoms. Most metals' empty p shells aren't projected on, so their neighbours' counts and shares take in part of that weight.", "The remaining notes are on the crystal's structure and ground state.", "In our tests on oxides and fluorides of Cu or Ag that is beyond divalent, the gap in r²SCAN was typically 45 to 65% narrower than HSE06's, which may itself be too wide."], "values": {"filled_shells": {"Ag 4d": {"electrons_per_atom": 8.9, "centre_eV": -3.5, "lower_mark_eV": -6.0, "upper_mark_eV": -0.9}, "F 2p": {"electrons_per_atom": 5.5, "centre_eV": -2.83, "lower_mark_eV": -5.6, "upper_mark_eV": -1.0}}, "shares_within_0.3_eV_of_the_valence_band_top_percent": {"F 2p": 53, "Ag 4d": 44, "the rest": 3}, "shares_within_0.3_eV_of_the_conduction_band_bottom_percent": {"F 2p": 52, "Ag 4d": 45, "the rest": 3}, "shares_of_the_highest_filled_state_percent": {"F 2p": 50, "Ag 4d": 47, "the rest": 4}, "shares_of_the_lowest_empty_state_percent": {"F 2p": 51, "Ag 4d": 46, "the rest": 3}}, "structure": {"cell": {"a": 5.032, "c": 15.417}, "sites": [["Ag", "6b", 0.2792, 0.5584, 0.25], ["F", "6a", 0.2316, 0, 0], ["F", "12c", 0.1315, 0.4615, 0.6634]], "relaxed_in": "r²SCAN", "starting_structure": "a calculated one from the Materials Project"}, "ground_state": {"method": "r²SCAN", "program": "our DFT code", "energy_above_hull_meV_per_atom": 0, "magnetic_order": "none"}, "run_times": {"this_property": ["Our DFT code, r²SCAN single point with density of states (24 atoms, 147 k-points, 676-point k-mesh for the density of states): 37 s on 16 vCPUs (AMD EPYC)."]}}